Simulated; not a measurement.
{"formula": "MgTiNb", "space_group": "Cmme", "property": "orbital make-up of the electronic states", "method": {"name": "r²SCAN, with Löwdin's projections of the states", "program": "our DFT code", "known_error": "In our tests on 61 crystals, our DFT code and VASP agreed within 0.05 eV on a centre and 1 point on a share nine times in ten, but another choice of orbitals often changes a share by 10 to 60% of itself, and typically moves a centre by 0.1 eV, or by 0.3 for an early metal's d and 0.7 for a metal's p."}, "notes": ["Our DFT code projects the states on free atoms' orbitals, made orthogonal by Löwdin's method, and our own script averages over energy, so counts and shares are approximate.", "A shell's centre is the mean energy of the middle 80% of its filled states, over all its element's atoms, and its marks are the means around their 10% and 90% points. Its count includes its share of the bonds, so a formally empty shell has one too.", "Energies are from the Fermi level, and states are counted down to −17 eV. A shell may have gaps between its marks, so its centre is a mean and needn't be a level. Weight in a distant band can pull a mark far out, and the centre too.", "Densities of states are of both spins, and are converged to about 5%, except beside narrow peaks and in dips. Those at the Fermi level are averaged over about 0.1 eV, so beside a steep edge they take in its tail.", "The rest of the states lies in shells that aren't named, such as most elements' outer s, or in no orbital, as between the atoms. Most metals' empty p shells aren't projected on, so their neighbours' counts and shares take in part of that weight.", "The remaining notes are on the crystal's structure and ground state.", "r²SCAN can give a metal moments that are too large, or that the real one lacks, and can choose the wrong order."], "caution": "The crystal's structure or ground state is in some doubt; see the notes after the results.", "structure": {"cell": {"a": 3.36, "b": 4.718, "c": 14.344}, "sites": [["Mg", "4g", 0, 0.25, 0.0919], ["Ti", "4g", 0, 0.25, 0.734], ["Nb", "4g", 0, 0.25, 0.4199]], "relaxed_in": "r²SCAN", "starting_structure": "a calculated one from the Alexandria database"}, "values": {"filled_shells": {"Ti 3d": {"electrons_per_atom": 2.9, "centre_eV": -1.07, "lower_mark_eV": -2.5, "upper_mark_eV": -0.2}, "Nb 4d": {"electrons_per_atom": 4.3, "centre_eV": -1.64, "lower_mark_eV": -3.1, "upper_mark_eV": -0.4}}, "states_at_the_fermi_level_per_eV_per_atom": 0.88, "mean_states_per_eV_per_atom_in_ranges_from_the_fermi_level": {"−1.5 to 0 eV": 1.16, "−0.3 to 0 eV": 1.11, "0 to 0.3 eV": 0.83, "0 to 1.5 eV": 0.79}, "shares_at_the_fermi_level_percent": {"Ti 3d": 44, "Nb 4d": 36, "the rest": 20}, "states_at_the_fermi_level_per_eV_per_atom_of_its_element": {"Ti 3d": 1.15, "Nb 4d": 0.95}}, "ground_state": {"method": "r²SCAN", "program": "our DFT code", "energy_above_hull_meV_per_atom": 46, "magnetic_order": "antiferromagnetic"}, "notes_on_the_results": {"notes": ["Within 1.5 eV of the Fermi level the density of states, per eV and atom and averaged over about 0.1 eV, is highest (1.35) at −0.95 eV. It stays above half of that from −2.88 to +0.93 eV, which reaches beyond those 1.5 eV. Within 1.5 eV of the Fermi level it is lowest (0.65) at +1.05 eV.", "The remaining notes are on the crystal's structure and ground state.", "In its magnetic order, a distortion shifts atoms by up to 0.02 Å, which is averaged out in the structure that is given."]}, "run_times": {"this_property": ["Our DFT code, r²SCAN single point with density of states (24 atoms, 144 k-points, 700-point k-mesh for the density of states, spin-polarised): 3.8 min on 16 vCPUs (AMD EPYC)."]}}